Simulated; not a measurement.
{"formula": "AgSb4", "space_group": "P2_1/c", "property": "electric field gradients and quadrupole couplings", "method": {"name": "r²SCAN+rVV10", "program": "dft", "known_error": "In our tests on 74 crystals, 83 quadrupole couplings of various elements lay typically 10% from the measured ones, and within 25% four times in five, though small ones can be far off."}, "notes": ["The gradients are for atoms at rest. Vzz is the tensor's principal value of largest size. A coupling is the size of eQVzz/h, for the isotope's tabulated quadrupole moment Q (Stone, IAEA, INDC(NDS)-0833, 2021). A site's number counts its element's sites in the structure's order.", "Spin–orbit coupling is left out, which can move the gradients at and beside Sb. In our tests it moved some heavy elements' by next to nothing, and Bi's in Bi₂Se₃ by over half."], "caution": "Some of these results are doubtful; see the notes after them.", "values": {"sites": {"Ag": {"Vzz_1e21_V_per_m2": 4.17, "asymmetry": 0.59}, "Sb1": {"Vzz_1e21_V_per_m2": -13.9, "asymmetry": 0.47, "Vzz_axis": "at 18° to its shortest bond (to Ag)", "isotope": "121Sb", "quadrupole_coupling_size_MHz": 183, "highest_NQR_line_MHz": 52.7}, "Sb2": {"Vzz_1e21_V_per_m2": -10.6, "asymmetry": 0.38, "Vzz_axis": "at 61° to its shortest bond (to Sb)", "isotope": "121Sb", "quadrupole_coupling_size_MHz": 139, "highest_NQR_line_MHz": 40.6}}}, "structure": {"cell": {"a": 5.976, "b": 5.999, "c": 8.319, "beta": 99.95}, "sites": [["Ag", "2a", 0, 0, 0], ["Sb", "4e", 0.1979, 0.1916, 0.7478], ["Sb", "4e", 0.3759, 0.6613, 0.0755]], "relaxed_in": "r²SCAN+rVV10", "starting_structure": "a calculated one from the Alexandria database"}, "ground_state": {"method": "r²SCAN+rVV10", "program": "dft", "energy_above_hull_meV_per_atom": 95, "magnetic_order": "none"}, "notes_on_the_results": {"notes": ["By Löwdin's projections, Sb1's p orbital along the axis of Vzz holds 1.31 electrons, and the two across it 1.03 each on average; Sb2's p orbital along the axis of Vzz holds 1.19 electrons, and the two across it 1.01 each on average. These counts move charge from anions to cations, so they compare only between sites with like neighbours, and to about 0.03 electron. In our tests such counts followed large changes of a gradient, but not always those of about 10%.", "At Ag, a coarser mesh of k-points may change the gradient by up to a quarter, or by 0.04 × 10²¹ V/m² where it is small."]}, "run_times": {"this_property": ["r²SCAN+rVV10 single point with electric field gradients, 2 runs (10 atoms): 32 s (672 k-points) and 35 s (1,400 k-points) on 16 vCPUs.", "r²SCAN+rVV10 single point (10 atoms, 324 k-points): 33 s on 16 vCPUs (AMD EPYC).", "Together these used 27 vCPU-minutes."]}}